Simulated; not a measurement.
{"formula": "NaVTe2", "space_group": "C2/m", "property": "band gap", "method": {"name": "HSE06, without phonons or spin–orbit coupling", "program": "dft", "known_error": "In our tests HSE06 left no gap in two magnets that are measured to have one of about 1 eV or more."}, "notes": ["The calculation keeps the crystal's symmetry, so it could miss a gap that needs orbitals or charges to order, or atoms to pair.", "The remaining notes are on the crystal's structure and ground state.", "r²SCAN+rVV10 can give a metal moments that are too large, or that the real one lacks, and can choose the wrong order."], "caution": "The crystal's structure or ground state is in some doubt; see the notes after the results.", "values": {"band_gap_eV": 0.0}, "structure": {"cell": {"a": 7.248, "b": 3.846, "c": 7.421, "beta": 90.29}, "sites": [["Na", "2a", 0, 0, 0], ["V", "2c", 0, 0, 0.5], ["Te", "4i", 0.3222, 0, 0.2908]], "relaxed_in": "r²SCAN+rVV10", "starting_structure": "a calculated one, made by putting other elements into a structure from the Materials Project or the Crystallography Open Database and relaxing it with the learned potential PET-OMat"}, "ground_state": {"method": "r²SCAN+rVV10", "program": "dft", "energy_above_hull_meV_per_atom": 0, "band_gap_eV": 0.0, "band_gap_with_spin_orbit_eV": 0.0, "magnetic_order": "ferromagnetic", "kind_of_order_is_decided_in_this_method": false}, "notes_on_the_results": {"notes": ["Neither spin has a gap at the Fermi level in HSE06.", "The remaining notes are on the crystal's structure and ground state.", "The crystal's relaxation began in space group P-3m1 with 4 atoms in the primitive cell, and didn't keep that symmetry.", "The magnetic order is undecided, since the lowest states are too close to rank with confidence."]}, "run_times": {"this_property": ["HSE06 single point with band energies, 2 runs (4 atoms, 144 k-points, bands at 8 k-points, spin-polarised): 31 to 53 s each on 16 vCPUs (Intel Xeon).", "PBEsol+U single point, 6 runs (4 atoms, 24 k-points, spin-polarised): 4 to 6 s each on 4 vCPUs (Intel Xeon), summing to 30 s.", "PBEsol+U search for the lowest filling of the orbitals (4 atoms, 24 k-points, spin-polarised, light settings): 7 s on 4 vCPUs (Intel Xeon).", "Together these used 25 vCPU-minutes."]}}